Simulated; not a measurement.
{"step": "SiHBr2* → SiBr2* + H*", "face": "TaSi₂(10-12)", "about": "Part of a network of reactions for the thermal atomic layer deposition of TaSi2 on itself. The slab was cut from the crystal at rev-vdW-DF2's lattice (a = 4.800, c = 6.586 Å), and is 7.6 Å thick, with its lowest 52% of atoms held and Si outermost. In rev-vdW-DF2 it had the lowest surface energy of 24 endings of 6 low-index faces that aren't polar, each in its smallest cell, at chemical potentials midway between those of the film's equilibria with its two neighbouring solids. In rev-vdW-DF2's tests of this slab with Cl, CO and an adatom, a finer k-mesh than the energies' moved an energy of adsorption by up to 0.009 eV (0.6%), a wider cell (where the site was the same) by 0.01 eV (0.7%), and more held layers by 0.06 eV (3.8%), where the percentages are of those energies' mean size.", "method": "Plane-wave PAW DFT in our DFT code. rev-vdW-DF2 made the structures and vibrations, from starts that learned potentials proposed, and r²SCAN+rVV10, optB88-vdW and RPBE are single points on those structures. optB88-vdW is close kin to rev-vdW-DF2, so their agreement shows little, and RPBE has no dispersion, so it binds large fragments too weakly. A star marks what is adsorbed. Each fragment is alone in its cell on a clean face, where a film that grows is crowded and rough. Energies are electronic, with no zero-point energy unless they say so. The slab is Ta27Si60, with its lowest 45 atoms held, in a cell of 1.53 nm² by 25 Å, with a dipole correction. Its k-mesh is 2×2 shifted for structures and 3×3 shifted for energies, which are extrapolated from a Gaussian smearing of 0.2 eV. Each energy had a search for lower electronic states. rev-vdW-DF2's also tested for a magnet, and the other methods have spin only where it found one. Wavenumbers are with the slab held still, so by the reduced mass the stretch of a bond to one of its atoms is too low, by up to about half where that atom is much the lighter. Reactants and products are each at their lowest found, and apart, from runs that aren't among those timed here. Atoms count as bonded within 1.22 times the sum of their covalent radii plus 0.1 Å, and hollows of different stacking aren't told apart.", "search": "The learned potential PET-MAD began 18 scans and 40 guesses with the bonds half made, and refined the lowest, which it also tried at 24 other places. Another learned potential climbed from 32 copies of the lowest tops. DFT tried 2 of the lowest paths, and a lower one may exist. Moves between sites and conformers are taken to be faster than the step. One calculator jumped between all these structures, which is the likely cause of any warning on its trajectory's energy.", "known_errors": ["Against 15 barriers of small molecules on Ru, Rh, Ir and NiAl, derived from measurements (three are those of functionals that match molecular beams, one of them RPBE), the mean absolute error was 0.41 eV (46% of the mean size) in rev-vdW-DF2, 0.50 (55%) in r²SCAN+rVV10, 0.35 (39%) in optB88-vdW and 0.16 (18%) in RPBE. On average rev-vdW-DF2 put the 7 from the gas 0.56 eV (77%) too low, the 5 splittings on the surface 0.29 eV (31%) too low and the 3 recombinations 0.28 eV (22%) too high. In rev-vdW-DF2, 29 differences between them of over 0.2 eV (0.87 on average) were 58% off, and 86% had the right sign. So rev-vdW-DF2 missed our pass mark (0.2 eV and 25%, with differences under 50% off and 85% right in sign). RPBE met it. Trends between faces are barely tested. No measured case had a halogen, a precursor or a large ligand, or was on Mo or a silicide.", "A random 162 steps were searched again on PET-MAD alone, about three times as hard and from another seed. In rev-vdW-DF2 its top was over 0.1 eV lower (about 14% of a typical barrier) in 24, and that much higher in 11. Only 10 of the lower ones were converged saddles that lead to the products, and those were at most 0.5 eV lower.", "As a test of the program alone, VASP made r²SCAN+rVV10 single points on the same structures for 1099 steps of smaller fragments without spin. Its barriers differed from our DFT code's by a mean 0.004 eV (0.6% of their mean size), and by at most 0.03."], "outcome": "The top is a saddle that was converged on DFT's forces, with a negative curvature along its mode. DFT relaxations from its two sides gave the structures before and after it. Those could stop at 0.05 eV/Å, so either may be a shelf and no true minimum.", "top_above_the_reactants_eV": {"rev-vdW-DF2": 0.17, "r²SCAN+rVV10": 0.24, "optB88-vdW": 0.2, "RPBE": 0.2, "range": "0.07 eV, 35% of their mean size (0.07 eV without RPBE)"}, "reaction_energy_eV": {"rev-vdW-DF2": -0.12, "r²SCAN+rVV10": -0.1, "optB88-vdW": -0.11, "RPBE": -0.08, "range": "0.04 eV, 39% of their mean size (0.02 eV without RPBE)", "signs": "agree"}, "rates": {"about": "By transition-state theory, at kT/h over the highest in free energy of the top and the two sides, with no tunnelling, diffusion or count of equivalent paths. Where two fragments meet, a constant is per site, and is to be multiplied by both coverages. The adsorbate's atoms vibrate harmonically on a rigid slab, with imaginary modes and those under 50 cm⁻¹ raised to that, which understates the entropy of what is loosely bound.", "°C": [200, 300, 400], "forward": {"rev-vdW-DF2_zero_point_change_to_the_top_eV": -0.08, "rev-vdW-DF2_prefactor_over_the_top_at_300_°C_per_s": "1.0e+13", "log10_rate_constant_per_s": {"rev-vdW-DF2": [11.9, 12.2, 12.4], "r²SCAN+rVV10": [11.2, 11.6, 11.9], "optB88-vdW": [11.7, 11.9, 12.2], "RPBE": [11.6, 11.9, 12.2], "range": [0.7, 0.6, 0.5], "range_without_RPBE": [0.7, 0.6, 0.5]}}, "backward": {"rev-vdW-DF2_zero_point_change_to_the_top_eV": -0.05, "rev-vdW-DF2_prefactor_over_the_top_at_300_°C_per_s": "8.5e+12", "log10_rate_constant_per_s": {"rev-vdW-DF2": [10.3, 10.8, 11.2], "r²SCAN+rVV10": [9.9, 10.4, 10.9], "optB88-vdW": [10.1, 10.6, 11.0], "RPBE": [10.4, 10.9, 11.2], "range": [0.5, 0.5, 0.3], "range_without_RPBE": [0.4, 0.4, 0.3]}}}, "in_rev-vdW-DF2": {"apart": {"SiHBr2*": "Si to 1 Si and 1 Ta; H to 1 Ta", "SiBr2*": "Si to 1 Si and 1 Ta", "H*": "H to 1 Si and 1 Ta"}, "along_the_path": {"before": {"eV_against_the_top_on_the_structures_mesh": -0.16, "parting_Si2–H3_Å": 1.61, "bonded": "Si to 1 Si and 1 Ta; H to 1 Ta"}, "top": {"eV_against_the_top_on_the_structures_mesh": 0.0, "parting_Si2–H3_Å": 2.13, "bonded": "Si to 1 Si and 1 Ta; H to 1 Ta"}, "after": {"eV_against_the_top_on_the_structures_mesh": -0.02, "parting_Si2–H3_Å": 2.48, "bonded": "Si to 1 Si and 1 Ta; H to 1 Si and 1 Ta"}}, "at_the_top": {"bonds_to_the_slab_Å": {"Si2–Si(s)": [2.33], "Si2–Ta(s)": [2.62], "H3–Ta(s)": [1.9]}, "own_bonds_Å": {"Br1–Si2": 2.27, "Si2–Br4": 2.27}, "bader_charge_e": -0.58, "bader_charges_e": {"Br1": -0.64, "Si2": 1.05, "H3": -0.38, "Br4": -0.62}, "work_function_eV": {"clean": 4.94, "with_it": 5.06}, "d_band_centre_of_the_bonded_atoms_when_clean_eV": 0.61, "largest_move_of_a_slab_atom_Å": 0.25, "wavenumbers_cm-1": "395i 35 39 44 76 87 154 254 386 423 559 1410", "structure_Å": "Br1 0.00 0.00 2.39; Si2 1.86 -0.57 1.23; H3 1.03 -2.40 0.50; Br4 3.29 -1.13 2.90; Ta(s) 1.78 -1.75 -1.11; Si(s) 2.71 0.99 -0.28"}}, "run_times": ["a search for a fragment's poses with the learned potential PET-MAD (91 atoms): 555 s on 16 vCPUs (AMD EPYC).", "a search for a step's saddles with the learned potential PET-MAD (91 atoms): 739 s on 16 vCPUs (AMD EPYC).", "rev-vdW-DF2 search for a saddle and its ends in our DFT code, with the learned potential PET-MAD choosing the steps (91 atoms): 1,034 s on 16 vCPUs (Intel Xeon).", "rev-vdW-DF2 relaxation of a slab in our DFT code (87 atoms): 36 s on 16 vCPUs (AMD EPYC).", "rev-vdW-DF2 single point on a slab in our DFT code, with a search for lower electronic states, 3 runs (87 to 91 atoms): 24 to 486 s each on 16 vCPUs (AMD EPYC).", "r²SCAN+rVV10 single point on a slab in our DFT code, with a search for lower electronic states, 2 runs (87 to 91 atoms): 135 to 357 s each on 16 vCPUs (AMD EPYC).", "optB88-vdW single point on a slab in our DFT code, with a search for lower electronic states, 2 runs (87 to 91 atoms): 43 to 100 s each on 16 vCPUs (AMD EPYC).", "RPBE single point on a slab in our DFT code, with a search for lower electronic states, 2 runs (87 to 91 atoms): 48 to 85 s each on 16 vCPUs (AMD EPYC).", "searches for saddles and their ends with a learned potential, and not DFT (91 atoms): 16 s on one shared H100.", "rev-vdW-DF2 force constants of an adsorbate by finite differences in our DFT code (91 atoms): 775 s on 16 vCPUs (Intel Xeon)."]}